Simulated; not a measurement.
{"formula": "CsAuAl2Br8", "space_group": "R-3", "property": "electric field gradients and quadrupole couplings", "method": {"name": "r²SCAN+rVV10", "program": "dft", "known_error": "These runs use's own PAW data, which differ from the ground state's."}, "notes": ["The gradients are for atoms at rest. Vzz is the tensor's principal value of largest size. A coupling is the size of eQVzz/h, for the isotope's tabulated quadrupole moment Q (Stone, IAEA, INDC(NDS)-0833, 2021). A site's number counts its element's sites in the structure's order.", "Spin–orbit coupling is left out, which can move the gradients at and beside Au. In our tests it moved some heavy elements' by next to nothing, and Bi's in Bi₂Se₃ by over half.", "The remaining notes are on the crystal's structure and ground state.", "In our tests on compounds of Rh, Ir, Pd, Pt or Au with oxygen or a halogen, the gap in r²SCAN+rVV10 was typically 30 to 50% narrower than HSE06's, which may itself be too wide.", "With spin–orbit coupling a gap in r²SCAN+rVV10 is usually too narrow, so it needn't be nearer the real one than the gap without."], "structure": {"cell": {"a": 6.714, "c": 28.776}, "sites": [["Cs", "3a", 0, 0, 0], ["Au", "3b", 0, 0, 0.5], ["Al", "6c", 0, 0, 0.2495], ["Br", "6c", 0, 0, 0.3297], ["Br", "18f", 0.0144, 0.335, 0.7756]], "relaxed_in": "r²SCAN+rVV10", "starting_structure": "a calculated one from the Alexandria database"}, "values": {"sites": {"Cs": {"Vzz_1e21_V_per_m2": 0.078, "asymmetry": 0.0, "isotope": "133Cs", "quadrupole_coupling_size_MHz": 0.0065, "highest_NQR_line_MHz": 0.0014}, "Au": {"Vzz_1e21_V_per_m2": -1.66, "asymmetry": 0.0, "Vzz_axis": "along c", "isotope": "197Au", "quadrupole_coupling_size_MHz": 22.0, "highest_NQR_line_MHz": 11.0}, "Al": {"Vzz_1e21_V_per_m2": -0.051, "asymmetry": 0.0, "isotope": "27Al", "quadrupole_coupling_size_MHz": 0.181, "highest_NQR_line_MHz": 0.054}, "Br1": {"Vzz_1e21_V_per_m2": 26.4, "asymmetry": 0.0, "isotope": "79Br", "quadrupole_coupling_size_MHz": 197, "highest_NQR_line_MHz": 98.6}, "Br2": {"Vzz_1e21_V_per_m2": 27.2, "asymmetry": 0.6, "isotope": "79Br", "quadrupole_coupling_size_MHz": 203, "highest_NQR_line_MHz": 107}}}, "ground_state": {"method": "r²SCAN+rVV10", "program": "dft", "energy_above_hull_meV_per_atom": 54, "magnetic_order": "none"}, "notes_on_the_results": {"notes": ["By Löwdin's projections in the DFT code, Au's d orbitals hold 9.93 electrons, and dxy + dx²−y² − (dxz + dyz)/2 − dz² is 0.00, with z along the axis of Vzz. These counts move charge from anions to cations, so they compare only between sites with like neighbours, and to about 0.03 electron. A positive imbalance makes Vzz more positive, but uneven p orbitals, which aren't counted, often outweigh it.", "The gradient at Au is less sure than the known error says. Those of linear gold(I) were 11 to 38% too small, and those of square-planar gold(III) up to 1.9 mm/s off, most of all where the measured one is near zero."]}, "run_times": {"this_property": ["r²SCAN+rVV10 single point with electric field gradients (12 atoms, 108 k-points): 13 s on 4 vCPUs (Intel Xeon).", "r²SCAN+rVV10 single point (12 atoms, 108 k-points): 15 s on 4 vCPUs (AMD EPYC).", "Together these used 1.9 vCPU-minutes."]}}